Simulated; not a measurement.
{"material": "amorphous Si₆₁Ba₃₉ oxide", "nominal_atomic_percent": {"Ba": 14.94, "O": 61.69, "Si": 23.37}, "how_its_cells_were_made": "The learned potential PET-MAD-S 1.6 cooled 6 melts of about 100 atoms (starting temperature 3900 to 4500 K) at 86 to 98 K/ps, with its pressure corrected to DFT's, to 45% of their starting temperature, and then to 300 K in a few ps. VASP, in r²SCAN+rVV10 without spin, then relaxed each glass's atoms and volume at 0 K. Springs kept the hot anions from pairing. So fast a quench leaves more disorder than a real glass has, and the composition may really crystallise or unmix.", "cell": "Number 4 of 6. One cell's values scatter about the glass's.", "atoms_in_the_cell": {"Ba": 15, "O": 63, "Si": 24}, "structure": {"method": "A learned potential's quench, last relaxed in r²SCAN+rVV10 by our DFT code.", "cubic_cell_side_angstrom": 11.753, "positions_angstrom": {"Ba": [[10.29, 9.47, 9.79], [9.1, 7.91, 5.98], [4.49, 0.39, 9.9], [3.64, 6.42, 8.88], [3.05, 3.75, 0.23], [1.6, 8.85, 4.91], [6.41, 8.73, 9.36], [8.76, 0.86, 4.17], [10.64, 6.4, 2.27], [9.27, 5.18, 10.24], [5.94, 9.07, 3.38], [1.7, 3.29, 8.21], [10.28, 3.96, 6.29], [0.71, 11.37, 1.88], [4.36, 5.66, 5.11]], "O": [[11.01, 6.68, 11.53], [3.21, 4.39, 2.84], [8.22, 9.09, 1.49], [4.41, 6.05, 11.23], [4.2, 8.45, 5.5], [8.72, 2.15, 1.45], [3.31, 10.41, 7.14], [0.15, 1.12, 9.3], [5.9, 9.91, 7.09], [9.8, 11.05, 2.29], [7.14, 11.39, 2.14], [3.68, 7.79, 1.44], [6.06, 1.93, 1.4], [3.9, 9.21, 9.42], [0.06, 7.23, 9.24], [4.33, 3.09, 9.64], [2.0, 6.37, 4.23], [0.99, 2.01, 6.17], [5.99, 1.49, 5.09], [5.51, 5.92, 1.84], [0.08, 10.97, 11.16], [10.41, 3.18, 8.74], [4.14, 4.24, 7.3], [5.95, 6.8, 7.58], [10.56, 2.61, 4.15], [11.45, 2.29, 1.72], [1.7, 7.69, 11.35], [6.08, 8.0, 0.43], [1.27, 8.74, 2.13], [5.03, 11.34, 0.49], [2.14, 1.02, 11.04], [7.48, 0.27, 6.87], [6.89, 11.3, 9.67], [9.32, 0.69, 9.43], [4.73, 0.48, 2.98], [7.76, 10.06, 5.17], [7.29, 4.58, 3.2], [7.46, 1.84, 10.93], [6.99, 7.0, 4.21], [1.78, 10.85, 9.16], [4.76, 10.89, 5.03], [8.39, 7.87, 10.85], [10.37, 2.28, 11.17], [1.61, 6.12, 1.63], [11.5, 7.85, 6.63], [3.33, 1.36, 5.13], [9.95, 4.39, 0.97], [1.91, 8.39, 7.9], [8.53, 5.99, 7.79], [7.1, 4.13, 0.56], [8.11, 2.61, 6.15], [1.41, 5.82, 7.42], [1.29, 11.38, 4.68], [1.38, 1.9, 3.53], [5.76, 2.07, 7.67], [6.97, 5.04, 5.87], [8.6, 11.21, 11.63], [6.51, 4.41, 8.51], [0.52, 4.41, 3.19], [8.0, 6.46, 1.33], [9.27, 5.69, 4.56], [8.41, 9.65, 7.75], [1.39, 5.2, 10.41]], "Si": [[10.15, 2.83, 0.91], [5.15, 3.48, 8.3], [2.03, 7.68, 1.21], [1.67, 1.16, 5.0], [7.68, 5.58, 4.48], [7.45, 10.43, 6.71], [1.06, 0.11, 10.28], [7.0, 5.61, 7.46], [4.53, 9.83, 6.24], [4.67, 0.7, 4.59], [0.72, 7.22, 7.72], [7.72, 7.87, 0.52], [8.01, 0.37, 10.37], [6.86, 1.73, 6.51], [7.35, 2.51, 0.64], [1.94, 5.3, 3.06], [5.68, 0.36, 1.67], [0.08, 2.83, 3.24], [0.62, 6.59, 10.7], [8.52, 10.74, 1.43], [4.84, 6.91, 0.71], [2.7, 9.69, 8.5], [10.48, 1.85, 9.6], [6.98, 5.24, 1.76]]}}, "density": {"method": "The volume that VASP's r²SCAN+rVV10 gave after the learned potential's quench.", "known_error": "It was 4% from the measured density (root mean square) in 45 oxide glasses and dense films.", "g_per_cm3": 3.83}, "thermal_conductivity": {"method": "Calculated by the harmonic theory of Allen and Feldman, in r²SCAN+rVV10 without spin, by our plane-wave PAW DFT code. That relaxed the cell's atoms again at its volume, to 0.003 eV/Å, and found its force constants by perturbation theory, at 500 eV and Γ. They were interpolated to 4×4×4 wavevectors, with the long-ranged forces of the Born charges. A mode's diffusivity sums its couplings to the others by the heat flux, and we gave that sum's delta function a Gaussian's standard deviation of 1.2 meV, which is four spacings of the lower half of the modes. The modes have Bose–Einstein statistics, and the structure is frozen at every temperature. Anharmonicity, the long free paths of sound waves, any electrons' heat and a film's interfaces are left out.", "known_error": "It usually reads low, and it failed its check on films. For about 55 bulk oxide glasses at room temperature, it gave a median 0.8 of the measured value, and 0.65 to 1.1 for eight in ten. About a quarter of those were measured as diffusivities, which we multiplied by our own heat capacities. For 19 oxide and nitride films the median was 0.8 too, but that range was 0.5 to 1.6, and it predicted the changes between one laboratory's films no better than assuming none. In–Zn and In–Ga–Zn oxides read 0.45 to 0.75, and no oxide of Hf or Zr could be checked. Other temperatures are nearly unchecked, and the cold values can be much lower still, as Si₃N₄'s was at 100 K.", "at_300_k_w_per_m_k": 0.504, "along_x_y_and_z_at_300_k_w_per_m_k": [0.482, 0.547, 0.483], "by_temperature_w_per_m_k": {"100 K": 0.305, "150 K": 0.382, "200 K": 0.435, "250 K": 0.474, "300 K": 0.504, "400 K": 0.547, "500 K": 0.574, "600 K": 0.592}}, "dielectric_response": {"method": "Perturbation theory in r²SCAN+rVV10 by our DFT code, on a shifted 2×2×2 mesh, with the ions' part from the harmonic modes at Γ. One soft mode can dominate that part in a cell.", "known_error": "These weren't themselves checked against measurements. In 356 oxide cells both constants were a median 2% above those of a method in VASP, whose static constant erred by about 25% against measured oxides. That one was 1.6 to 1.8 times too high for five of nine films with much La or Zr, and only 0.4 to 0.6 of the four highest measured constants, those of Nb₂O₅, SrTa₂O₆, LaLuO₃ and a bismuth borate.", "electronic_dielectric_constant": 2.68, "static_dielectric_constant": 8.77, "mean_born_charges_e": {"Ba": 2.62, "O": -1.8, "Si": 3.1}}, "run_times": ["r²SCAN+rVV10 relaxation, perturbation theory with a field and Allen–Feldman sums in our DFT code (102 atoms): 570 s on 16 vCPUs (AMD EPYC)."]}